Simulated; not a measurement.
{"formula": "La3UO7", "space_group": "Cmcm", "property": "effective masses", "method": {"name": "r²SCAN+U without spin–orbit coupling or phonons, as the bare bands' conductivity masses, averaged over each edge's carriers at 300 K", "program": "The DFT code and BoltzTraP2 26.3.1"}, "notes": ["A carrier's mass is the harmonic mean over directions.", "The distance to the next band is the least at one k-point, among the states within 0.1 eV of the edge.", "A density-of-states mass is that of one band with both spins which would hold as many carriers.", "The moments are held in their order, which a real crystal may have lost at 300 K. Another order, even of nearly the same energy, can halve or double a heavy mass.", "Values are capped at 50 mₑ. A heavier mass is only rough, and the interpolation's noise can make it far too light.", "These masses can depend strongly on the U, and with the same U two codes differed by a quarter in one of our tests. Real carriers in such a crystal may hop as small polarons, which are left out.", "In reality an actinide's 5f bands are much changed by spin–orbit coupling and by correlation, which are left out, so the figures for any edge that is made of them are only a rough guide.", "The remaining notes are on the crystal's structure and ground state.", "The ground state's moments on uranium are the spins alone, without the orbital moments that spin–orbit coupling brings. The real moments on uranium, and their order, may be quite different, or they may vanish.", "In our tests on UO₂, CeO₂ and CeF₃, the gap in r²SCAN+U was about 1 to 3 eV too narrow (against the measured gaps in Chen and Kaltsoyannis, J. Phys. Chem. C 126, 11426, 2022; Lukens et al., Chemical Science, 2023; and Itoh et al., Journal of Luminescence, 2009).", "With spin–orbit coupling a gap in r²SCAN+U is usually too narrow, so it needn't be nearer the real one than the gap without.", "r²SCAN+U can choose the wrong magnetic order, or give one to a crystal that really has none."], "caution": "Some of these results are doubtful; see the notes after them.", "structure": {"cell": {"a": 7.88, "b": 11.267, "c": 8.058}, "sites": [["La", "4a", 0, 0, 0], ["La", "8g", 0.2345, 0.2639, 0.25], ["U", "4b", 0, 0.5, 0], ["O", "4c", 0, 0.1345, 0.25], ["O", "4c", 0, 0.4206, 0.25], ["O", "4c", 0, 0.8708, 0.25], ["O", "16h", 0.2028, 0.3773, 0.5281]], "relaxed_in": "r²SCAN+U (U = 1 eV on uranium)", "starting_structure": "a calculated one from the Alexandria database"}, "values": {"electron_mass_mₑ": 5.1, "electron_masses_by_direction_mₑ": {"along c": 1.8, "along a": "over 50", "along b": "over 50"}, "electron_density_of_states_mass_mₑ": 7.2, "effective_density_of_conduction_states_at_300_K_per_cm3": 4.8e+20, "conduction_bottom_at": "Γ", "distance_to_the_next_conduction_band_of_its_spin_eV": 0.0, "distance_to_the_conduction_bottom_of_the_other_spin_eV": 0.14, "hole_mass_mₑ": 38, "hole_masses_by_direction_mₑ": {"along c": 14, "along a": "over 50", "along b": "over 50"}, "hole_density_of_states_mass_mₑ": 14, "effective_density_of_valence_states_at_300_K_per_cm3": 1.3e+21, "valence_top_at": "Γ", "distance_to_the_next_valence_band_of_its_spin_eV": 0.0, "distance_to_the_valence_top_of_the_other_spin_eV": 1.05}, "ground_state": {"method": "r²SCAN+U", "program": "dft", "energy_above_hull_meV_per_atom": 0, "magnetic_order": "ferromagnetic", "kind_of_order_is_decided_in_this_method": false}, "notes_on_the_results": {"notes": ["Electrons, whose edge lies at Γ: 1.77 mₑ along c, 84 along a and 100 along b, with a harmonic mean of 5.12. Their density-of-states mass, that of one band with both spins which would hold as many carriers as all their valleys do, is 7.20 mₑ. At the edge's own wavevector, the next band of its spin lies 0.07 eV higher. Among the states within 0.1 eV of the edge, that vertical distance falls to zero. The other spin's edge lies about 0.14 eV higher.", "Holes, whose edge lies at Γ: 13.5 mₑ along c, 390 along a and 600 along b, with a harmonic mean of 38.2. Their density-of-states mass, that of one band with both spins which would hold as many carriers as all their valleys do, is 13.8 mₑ. At the edge's own wavevector, the next band of its spin lies 0.08 eV lower. Among the states within 0.1 eV of the edge, that vertical distance falls to zero. The other spin's edge lies about 1.05 eV lower.", "The remaining notes are on the crystal's structure and ground state.", "The magnetic order is undecided, since the lowest states are too close to rank with confidence."], "on_the_method": {"known_error": "We have no test on magnets or on bands as narrow as its electrons' and holes', whose masses depend strongly on the functional and the U, and whose real carriers often hop as small polarons."}}, "run_times": {"this_property": ["r²SCAN+U single point with band energies, 5 runs (22 atoms, 128 k-points, spin-polarised): from 64 s (bands at 198 k-points) to 4.1 min (bands at 320 k-points) on 16 vCPUs, summing to 12 min.", "BoltzTraP2, band interpolation and Boltzmann transport (22 atoms, 14 bands, 464 irreducible k-points): 8 s on 4 vCPUs (Intel Xeon).", "Together these used 3.1 vCPU-hours."]}}